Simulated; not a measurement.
{"formula": "ZnV2O6", "space_group": "P-31m", "property": "orbital make-up of the electronic states", "method": {"name": "r²SCAN, with Löwdin's projections of the states", "program": "our DFT code", "known_error": "In our tests on 61 crystals, our DFT code and VASP agreed within 0.05 eV on a centre and 1 point on a share nine times in ten, but another choice of orbitals often changes a share by 10 to 60% of itself, and typically moves a centre by 0.1 eV, or by 0.3 for an early metal's d and 0.7 for a metal's p."}, "notes": ["Our DFT code projects the states on free atoms' orbitals, made orthogonal by Löwdin's method, and our own script averages over energy, so counts and shares are approximate.", "A shell's centre is the mean energy of the middle 80% of its filled states, over all its element's atoms, and its marks are the means around their 10% and 90% points. Its count includes its share of the bonds, so a formally empty shell has one too.", "What a shell has below the lowest energy that is counted, as in the 2s bands of N, O and F, is left out, so its count can be short.", "In our tests against measurement (in arXiv:1505.05245 and arXiv:2007.11150), r²SCAN put the d states of Zn and Cd 1.6 to 3.2 eV too high.", "Energies are from the valence-band top, and states are counted down to −12 eV, or −17 for Zn 3d. A shell may have gaps between its marks, so its centre is a mean and needn't be a level. Weight in a distant band can pull a mark far out, and the centre too.", "The shares of the highest filled and the lowest empty state are means over any states that are degenerate with them. Those within 0.3 eV can differ, since a flatter band nearby can outweigh that state.", "The rest of the states lies in shells that aren't named, such as most elements' outer s, or in no orbital, as between the atoms. Most metals' empty p shells aren't projected on, so their neighbours' counts and shares take in part of that weight.", "The remaining notes are on the crystal's structure and ground state.", "The gap in r²SCAN is typically 20 to 30% too narrow, by our tests."], "caution": "The crystal's structure or ground state is in some doubt; see the notes after the results.", "structure": {"cell": {"a": 4.834, "c": 4.436}, "sites": [["Zn", "1a", 0, 0, 0], ["V", "2d", "1/3", "2/3", 0.5], ["O", "6k", 0.3564, 0, 0.2703]], "relaxed_in": "r²SCAN", "starting_structure": "a calculated one from the Open Quantum Materials Database"}, "values": {"filled_shells": {"Zn 3d": {"electrons_per_atom": 9.9, "centre_eV": -4.36, "lower_mark_eV": -5.5, "upper_mark_eV": -2.4}, "V 3d": {"electrons_per_atom": 2.8, "centre_eV": -3.8, "lower_mark_eV": -5.5, "upper_mark_eV": -1.5}, "O 2p": {"electrons_per_atom": 4.8, "centre_eV": -2.78, "lower_mark_eV": -5.3, "upper_mark_eV": -0.6}}, "shares_within_0.3_eV_of_the_valence_band_top_percent": {"O 2p": 90, "Zn 3d": 6, "V 3d": 2, "the rest": 1}, "shares_within_0.3_eV_of_the_conduction_band_bottom_percent": {"V 3d": 80, "O 2p": 17, "the rest": 3}, "shares_of_the_highest_filled_state_percent": {"O 2p": 93, "Zn 3d": 6, "the rest": 1}, "shares_of_the_lowest_empty_state_percent": {"V 3d": 85, "O 2p": 13, "the rest": 2}}, "ground_state": {"method": "r²SCAN", "program": "our DFT code", "energy_above_hull_meV_per_atom": 99, "magnetic_order": "none"}, "notes_on_the_results": {"notes": ["The remaining notes are on the crystal's structure and ground state.", "Another structure of this formula, one from the Materials Project in space group C2/m, lies 93 meV per atom below the crystal."]}, "run_times": {"this_property": ["Our DFT code, r²SCAN single point with density of states (9 atoms, 6×6×6 k-mesh, 13×13×13 k-mesh for the density of states): 8 s on 16 vCPUs (AMD EPYC)."]}}